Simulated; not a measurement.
{"formula": "DyPS4", "space_group": "I4_1/acd", "property": "point defect", "of": {"defect": "S vacancy", "site": ["S", "32g", 0.0878, 0.1134, 0.0033]}, "method": {"name": "HSE06 supercell at one k-point, with the atoms held where r²SCAN left them after a search in PBEsol, and corrected for its size", "program": "VASP 6.6.1, with our DFT code for the band gap and the permittivities, and pydefect 0.10.1 for the correction", "known_error": "Seven anion vacancies' levels were 0.5 eV from measured ones on average."}, "notes": ["The remaining notes are on the crystal's structure and ground state.", "Dy is calculated as trivalent, with its 4f electrons held in the core, so their moment and levels are left out. Its PAW file is pslibrary's, regenerated with an added f projector that was set by agreement with VASP.", "The gap in r²SCAN is usually too narrow, but the 4f levels that are left out, above all Pr's and Tb's, can really lie inside a wide gap, and make the real one narrower still."], "caution": "Some of these results are doubtful; see the notes after them.", "structure": {"origin_choice": 2, "cell": {"a": 10.723, "c": 19.05}, "sites": [["Dy", "8a", 0, 0.25, 0.375], ["Dy", "8b", 0, 0.25, 0.125], ["P", "16e", 0.0376, 0, 0.25], ["S", "32g", 0.0661, 0.0042, 0.8394], ["S", "32g", 0.0878, 0.1134, 0.0033]], "relaxed_in": "r²SCAN", "starting_structure": "a measured one from the Crystallography Open Database"}, "values": {"host_band_gap_eV": 3.21, "stable_charges": [2, 1, 0], "further_charges_may_be_stable": true, "transition_levels": [{"charges": "+2/+1", "above_valence_band_eV": 0.75, "below_conduction_band_eV": 2.46}, {"charges": "+1/0", "above_valence_band_eV": 1.02, "below_conduction_band_eV": 2.19}]}, "ground_state": {"method": "r²SCAN", "program": "our DFT code", "energy_above_hull_meV_per_atom": 0, "magnetic_order_without_4f_moments": "none"}, "notes_on_the_results": {"notes": ["Charges from +2 to 0 were calculated, in a supercell of 48 atoms whose images lie 10.7 Å apart. There, at one mean-value k-point, away from Γ, VASP relaxed six defect structures with PBEsol, and then, with r²SCAN, the best at each charge that the defect held. A relaxation stops, often at its first step in the second functional, once it is predicted to gain under 4 meV more in the first or 8 meV in the second, and that gain is counted. One that runs out of steps may have up to 50 meV left. The size correction (after Kumagai and Oba) uses a static permittivity of 10.3 to 11.7 by axis. Of two sites it is on the one that is lowest at a charge of +2, by 0.45 eV in PBEsol. Its other charges were started only there, and on another site its levels may differ.", "VASP then ran HSE06 on three of the defect's structures and on the perfect cell, with the atoms held. Those are the states that were stable in r²SCAN or might become so, and the hybrid hasn't tested any other charge. The valence-band top is the perfect cell's highest level, moved by r²SCAN's step from its k-point to the true top, and the gap of 3.2 eV is HSE06's by our DFT code. The 4f electrons of Dy are held in the core, so any band edge, level or trapping that they would bring is left out.", "As the Fermi level rises through the gap, the defect's charge goes from +2 to +1, then 0. (+2/+1) lies 0.75 eV above the valence-band top and 2.46 eV below the conduction-band bottom. (+1/0) lies 1.02 eV above the valence-band top and 2.19 eV below the conduction-band bottom. No negative state was found to be stable in the gap.", "Counting from the valence-band top, the study from r²SCAN's energies, in the same gap, has (+2/+1) at 0.73 eV; (+1/0) at 1.06 eV.", "At a charge of +2, its nearest P (at first 2.04 Å away) moves about 0.4 Å outwards. At a charge of +1, with one unpaired electron and 91% of the atoms' spin on one P and three S, its nearest P (at first 2.04 Å away) moves by under 0.05 Å on average. At a charge of 0, its nearest P (at first 2.04 Å away) moves about 0.35 Å inwards.", "No run was made at a negative charge, since the search stops where PBEsol shows no level of the defect's own for more electrons, so such a state isn't ruled out.", "HSE06 often makes so wide a gap too narrow, by a few tenths of an eV or, in the widest, by over 2 eV, so levels may lie further from one edge or both than is given, and one just inside the true gap may be missed."]}, "run_times": {"this_property": ["Our DFT code, r²SCAN single point (48 atoms, 16 k-points): 21 s on 4 vCPUs (Intel Xeon).", "Our DFT code, HSE06 single point with band energies (48 atoms, 2×2×2 k-mesh, bands at 2 k-points): 3.8 min on 32 vCPUs (AMD EPYC).", "Our DFT code, r²SCAN single point with band energies (48 atoms, 16 k-points, bands at 4 k-points): 16 s on 16 vCPUs (AMD EPYC).", "Our DFT code, r²SCAN DFPT Γ-point phonons, permittivity and Born charges with their ground state (48 atoms, 16 k-points, 16-point k-mesh for the field's response in a reduced basis): 17 min on 32 vCPUs (AMD EPYC).", "pydefect, finite-size charge corrections, 9 runs: 2 to 3 s each on 4 vCPUs (AMD EPYC), summing to 21 s.", "Its runs, timed or not, include those on the perfect crystal, and the semilocal search for the defect's structures."]}}